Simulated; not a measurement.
{"formula": "Ce(OH)2Cl", "space_group": "P2_1/m", "property": "effective masses", "method": {"name": "r²SCAN+U without spin–orbit coupling or phonons, as the bare bands' conductivity masses, averaged over each edge's carriers at 300 K", "program": "The DFT code and BoltzTraP2 26.3.1"}, "notes": ["A carrier's mass is the harmonic mean over directions.", "The distance to the next band is the least at one k-point, among the states within 0.1 eV of the edge.", "A density-of-states mass is that of one band with both spins which would hold as many carriers.", "The moments are held in their order, which a real crystal may have lost at 300 K. Another order, even of nearly the same energy, can halve or double a heavy mass.", "Values are capped at 50 mₑ. A heavier mass is only rough, and the interpolation's noise can make it far too light.", "These masses can depend strongly on the U, and with the same U two codes differed by a quarter in one of our tests. Real carriers in such a crystal may hop as small polarons, which are left out.", "Coordinates of k are in the reciprocal axes of the conventional cell.", "The remaining notes are on the crystal's structure and ground state.", "In our tests on UO₂, CeO₂ and CeF₃, the gap in r²SCAN+U was about 1 to 3 eV too narrow (against the measured gaps in Chen and Kaltsoyannis, J. Phys. Chem. C 126, 11426, 2022; Lukens et al., Chemical Science, 2023; and Itoh et al., Journal of Luminescence, 2009).", "r²SCAN+U can choose the wrong magnetic order, or give one to a crystal that really has none."], "caution": "Some of these results are doubtful; see the notes after them.", "values": {"electron_mass_mₑ": "over 50", "electron_masses_by_direction_mₑ": {"along b": 38, "at 14° from c": "over 50", "at 14° from the normal to the bc plane": "over 50"}, "electron_density_of_states_mass_mₑ": 25, "effective_density_of_conduction_states_at_300_K_per_cm3": 3.2e+21, "conduction_bottom_at": "zone-boundary point k = (0, 0, 0.5)", "distance_to_the_next_conduction_band_of_its_spin_eV": 0.0, "distance_to_the_conduction_bottom_of_the_other_spin_eV": 0.76, "hole_mass_mₑ": "over 50", "hole_masses_by_direction_mₑ": {"at 3° from c": "over 50", "along b": "over 50", "at 3° from the normal to the bc plane": "over 50"}, "hole_density_of_states_mass_mₑ": 21, "effective_density_of_valence_states_at_300_K_per_cm3": 2.4e+21, "valence_top_at": "zone-boundary point k = (0.5, 0, −0.5)", "distance_to_the_next_valence_band_of_its_spin_eV": 0.0, "distance_to_the_valence_top_of_the_other_spin_eV": 2.48}, "structure": {"cell": {"a": 6.321, "b": 3.945, "c": 6.857, "beta": 113.14}, "sites": [["Ce", "2e", 0.1909, 0.25, 0.3696], ["O", "2e", 0.0715, 0.25, 0.6659], ["O", "2e", 0.6012, 0.25, 0.4163], ["H", "2e", 0.1926, 0.25, 0.8064], ["H", "2e", 0.6103, 0.25, 0.2789], ["Cl", "2e", 0.7459, 0.25, 0.9435]], "relaxed_in": "r²SCAN+U (U = 1 eV on Ce)", "starting_structure": "a calculated one, made by putting other elements into a structure from the Materials Project or the Crystallography Open Database and relaxing it with the learned potential PET-OMat"}, "ground_state": {"method": "r²SCAN+U", "program": "dft", "energy_above_hull_meV_per_atom": 0, "magnetic_order": "ferromagnetic", "kind_of_order_is_decided_in_this_method": false}, "notes_on_the_results": {"notes": ["The conduction band comes within 0.02 eV of its bottom at a point near k = (0.26, 0, −0.51) too.", "Electrons, whose edge lies at the zone-boundary point k = (0, 0, 0.5): 37.5 mₑ along b, 62 at 14° from c and 160 at 14° from the normal to the bc plane, with a harmonic mean of 61. Their band comes within 0.02 eV of that edge at a point near k = (0.26, 0, −0.51), where the gap counts as direct. Their density-of-states mass, that of one band with both spins which would hold as many carriers as all their valleys do, is 25.4 mₑ. At the edge's own wavevector, the next band of its spin lies 0.07 eV higher. Among the states within 0.1 eV of the edge, that vertical distance falls to zero. The other spin's edge lies about 0.76 eV higher.", "The valence band comes within 0.02 eV of its top at a point near k = (0.26, 0, −0.51) too.", "Holes, whose edge lies at the zone-boundary point k = (0.5, 0, −0.5): 53 mₑ at 3° from c, 77 along b and 170 at 3° from the normal to the bc plane, with a harmonic mean of 79. Their band comes within 0.02 eV of that edge at a point near k = (0.26, 0, −0.51), where the gap counts as direct. Their density-of-states mass, that of one band with both spins which would hold as many carriers as all their valleys do, is 21.2 mₑ. At the edge's own wavevector, the next band of its spin lies 0.10 eV lower. Among the states within 0.1 eV of the edge, that vertical distance falls to zero. The other spin's edge lies about 2.48 eV lower.", "HSE06 puts the conduction bottom at Γ, so the electrons' masses may differ from these.", "HSE06 puts the valence top at Γ, so the holes' masses may differ from these.", "The gap of these bands, 1.91 eV, is well under HSE06's, 3.87, so their edges may be other states than the real ones, or have other shapes.", "The conduction band may be cerium's 4f, which r²SCAN misplaces.", "The remaining notes are on the crystal's structure and ground state.", "The magnetic order is undecided, since the lowest states are too close to rank with confidence.", "The gap depends on the order: in r²SCAN+U and on the same k-points, another state, with opposed spins and no net moment, has a gap that is 0.08 eV wider."], "on_the_method": {"known_error": "We have no test on magnets or on bands as narrow as its electrons' and holes', whose masses depend strongly on the functional and the U, and whose real carriers often hop as small polarons."}}, "run_times": {"this_property": ["r²SCAN+U single point with band energies, 4 runs (12 atoms, 240 k-points, spin-polarised): from 36 s (bands at 134 k-points) to 60 s (bands at 320 k-points) on 16 vCPUs (Intel Xeon), summing to 3.0 min.", "BoltzTraP2, band interpolation and Boltzmann transport (12 atoms, 8 bands, 198 irreducible k-points): 5 s on 4 vCPUs (AMD EPYC).", "Together these used 48 vCPU-minutes."]}}